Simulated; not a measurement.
{"formula": "Ba3PdP", "space_group": "P2_1/c", "property": "orbital make-up of the electronic states", "method": {"name": "r²SCAN+rVV10, with Löwdin's projections of the states", "program": "our DFT code", "known_error": "In our tests on 61 crystals, our DFT code and VASP agreed within 0.05 eV on a centre and 1 point on a share nine times in ten, but another choice of orbitals often changes a share by 10 to 60% of itself, and typically moves a centre by 0.1 eV, or by 0.3 for an early metal's d and 0.7 for a metal's p."}, "notes": ["Our DFT code projects the states on free atoms' orbitals, made orthogonal by Löwdin's method, and our own script averages over energy, so counts and shares are approximate.", "A shell's centre is the mean energy of the middle 80% of its filled states, over all its element's atoms, and its marks are the means around their 10% and 90% points. Its count includes its share of the bonds, so a formally empty shell has one too.", "Energies are from the Fermi level, and states are counted down to −12 eV, or −17 for Ba 5p and P 3p. A shell may have gaps between its marks, so its centre is a mean and needn't be a level. Weight in a distant band can pull a mark far out, and the centre too.", "Densities of states are of both spins, and are converged to about 5%, except beside narrow peaks and in dips. Those at the Fermi level are averaged over about 0.1 eV, so beside a steep edge they take in its tail.", "The rest of the states lies in shells that aren't named, such as most elements' outer s, or in no orbital, as between the atoms. Most metals' empty p shells aren't projected on, so their neighbours' counts and shares take in part of that weight.", "The empty d shell of Ba is projected on for the shares, and not for the counts.", "The d shell of Ba is wide enough to take in part of the neighbours' states, so its weight at the Fermi level can be too high.", "These states are calculated without spin–orbit coupling, which would split Ba 5p."], "caution": "The crystal's structure or ground state is in some doubt; see the notes after the results.", "structure": {"cell": {"a": 9.53, "b": 8.38, "c": 8.857, "beta": 98.73}, "sites": [["Ba", "4e", 0.0752, 0.0061, 0.2095], ["Ba", "4e", 0.2945, 0.1293, 0.5972], ["Ba", "4e", 0.374, 0.7019, 0.4841], ["Pd", "4e", 0.0528, 0.6664, 0.0167], ["P", "4e", 0.419, 0.0544, 0.2705]], "relaxed_in": "r²SCAN+rVV10", "starting_structure": "a calculated one from the Alexandria database"}, "values": {"filled_shells": {"Ba 5p": {"electrons_per_atom": 6.0, "centre_eV": -14.1, "lower_mark_eV": -14.6, "upper_mark_eV": -13.7}, "Pd 4d": {"electrons_per_atom": 9.7, "centre_eV": -2.72, "lower_mark_eV": -3.2, "upper_mark_eV": -2.2}, "P 3p": {"electrons_per_atom": 4.9, "centre_eV": -1.93, "lower_mark_eV": -2.7, "upper_mark_eV": -1.4}}, "states_at_the_fermi_level_per_eV_per_atom": 0.38, "mean_states_per_eV_per_atom_in_ranges_from_the_fermi_level": {"−1.5 to 0 eV": 0.34, "−0.3 to 0 eV": 0.48, "0 to 0.3 eV": 0.33, "0 to 1.5 eV": 0.76}, "shares_at_the_fermi_level_percent": {"Ba 5d": 64, "P 3p": 10, "Pd 4d": 3, "the rest": 24}, "states_at_the_fermi_level_per_eV_per_atom_of_its_element": {"Ba 5d": 0.41, "Pd 4d": 0.049, "P 3p": 0.18}}, "ground_state": {"method": "r²SCAN+rVV10", "program": "our DFT code", "energy_above_hull_meV_per_atom": 33, "magnetic_order": "ferromagnetic", "kind_of_order_is_decided_in_this_method": false}, "notes_on_the_results": {"notes": ["Within 1.5 eV of the Fermi level the density of states, per eV and atom and averaged over about 0.1 eV, is highest (1.22) at the lower end of that range. Within 1.5 eV of the Fermi level it is lowest (0.019) at −0.65 eV.", "The remaining notes are on the crystal's structure and ground state.", "The magnetic order is undecided, since a rougher run with opposed spins, which are slight within the atomic spheres, ended near or below parallel spins and wasn't followed up. DFT often gives a metal weak moments that the real one lacks, so this one's may not be real."]}, "run_times": {"this_property": ["Our DFT code, r²SCAN+rVV10 single point with density of states, 2 runs (20 atoms, 80 k-points, 448-point k-mesh for the density of states, spin-polarised): 4.7 to 5.2 min each on 16 vCPUs (AMD EPYC).", "Of these, the runs added for the analysis of the shells (methods run: r²SCAN+rVV10) used 75 vCPU-minutes.", "Of these, the runs added for the analysis of the Fermi level (methods run: r²SCAN+rVV10) used 83 vCPU-minutes.", "A calculation may also rest on runs that weren't added for it."]}}